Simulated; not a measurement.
{"formula": "Sb2SeS2", "space_group": "Pnma", "property": "point defect", "of": {"defect": "S vacancy", "site": ["S", "4c", 0.3635, 0.25, 0.7662]}, "method": {"name": "DD-RSH-CAM supercell at one k-point, with the atoms held where r²SCAN+rVV10 left them after a search in PBEsol, and corrected for its size", "program": "VASP 6.6.1, with our DFT code for the band gap and the permittivities, and pydefect 0.10.1 for the correction", "known_error": "Seven anion vacancies' levels were 0.2 eV from measured ones on average."}, "notes": ["The remaining notes are on the crystal's structure and ground state.", "Without spin–orbit coupling, a narrow gap in r²SCAN+rVV10 of a compound of Sb, Te, Hg or Tl can be too wide as well as too narrow."], "caution": "Some of these results are doubtful; see the notes after them.", "structure": {"cell": {"a": 8.658, "b": 5.49, "c": 11.823}, "sites": [["Sb", "4c", 0.138, 0.25, 0.2345], ["Sb", "4c", 0.1504, 0.25, 0.9054], ["Se", "4c", 0.3411, 0.25, 0.0732], ["S", "4c", 0.3635, 0.25, 0.7662], ["S", "4c", 0.4018, 0.25, 0.3962]], "relaxed_in": "r²SCAN+rVV10", "starting_structure": "a calculated one from the Alexandria database"}, "values": {"host_band_gap_eV": 0.6, "stable_charges": [0], "transition_levels": []}, "ground_state": {"method": "r²SCAN+rVV10", "program": "our DFT code", "energy_above_hull_meV_per_atom": 89, "magnetic_order": "none"}, "notes_on_the_results": {"notes": ["By its imaginary polar vibration the perfect crystal would distort at 0 K, and these numbers are for the undistorted form.", "Charges from +2 to −2 were calculated, in a supercell of 60 atoms whose images lie 10.3 Å apart. There, at one mean-value k-point, away from Γ, VASP relaxed 15 defect structures with PBEsol, and then, with r²SCAN+rVV10, the best at each charge that the defect held. A relaxation stops, often at its first step in the second functional, once it is predicted to gain under 4 meV more in the first or 8 meV in the second, and that gain is counted. One that runs out of steps may have up to 50 meV left. The size correction (after Kumagai and Oba) uses a static permittivity taken as 24 to over 200 by axis. In our DFT code's perturbation theory with r²SCAN a polar vibration is imaginary, at 111i cm⁻¹, so the crystal has no static permittivity of its own, and that vibration is taken as real and very soft. Of two sites it is on the one that is lowest at a charge of +2, by 0.36 eV in PBEsol. Its other charges were started only there, and on another site its levels may differ.", "VASP then ran DD-RSH-CAM on five of the defect's structures and on the perfect cell, with the atoms held. Those are the states that were stable in r²SCAN or might become so, and the hybrid hasn't tested any other charge. The valence-band top is the perfect cell's highest level, moved by r²SCAN's step from its k-point to the true top, and the gap of 0.6 eV is DD-RSH-CAM's by our DFT code. These values leave out spin–orbit coupling, which narrows the ground state's gap by 0.02 eV. DD-RSH-CAM's share of exact exchange falls from 100% at short range to 5% at long range, which is the inverse of the crystal's electronic permittivity, and is half way between at 0.4 Å.", "The defect is neutral at every Fermi level, with no level found in the gap. No positive state was found to be stable in the gap (though the crossing (+2/0) lies only 0.12 eV inside the valence band). No negative state was found to be stable in the gap (though the crossing (0/−1) lies only 0.28 eV inside the conduction band).", "Counting from the valence-band top, the study from r²SCAN+rVV10's energies, in HSE06's gap of 0.7 eV, has (+2/0) at 0.07 eV; (0/−1) at 0.68 eV. That puts (+2/0) 0.66 eV and (0/−1) 0.06 eV below HSE06's conduction-band bottom.", "At a charge of 0, its 3 nearest Sb (at first 2.47 to 2.77 Å away) move by 0.1 to 0.6 Å inwards.", "The remaining notes are on the crystal's structure and ground state.", "Another structure of this formula, one built by analogy with a form of Sb₂Te₂Se, in space group R-3m, whose strongest bonds, judged by their lengths, form layers, lies 13 meV per atom below the crystal."]}, "run_times": {"this_property": ["Our DFT code, r²SCAN DFPT permittivity and Born charges with their ground state (20 atoms, 80 k-points, 400-point k-mesh for the density and further k-points of its own for the field's response): 3.2 min on 16 vCPUs (AMD EPYC).", "Our DFT code, RPA@r²SCAN dielectric matrix at one q-point with its ground state (20 atoms, 2 k-points, 2,344 empty bands, 100 eV screening cutoff): 2.0 min on 16 vCPUs (AMD EPYC).", "Our DFT code, DD-RSH-CAM single point (20 atoms, 32 k-points): 3.7 min on 32 vCPUs (AMD EPYC).", "Our DFT code, DD-RSH-CAM's screened stand-in single point with band energies (20 atoms, 32 k-points, bands at 3 k-points): 5.6 min on 32 vCPUs (AMD EPYC).", "Our DFT code, r²SCAN single point (20 atoms, 24 k-points): 18 s on 4 vCPUs (Intel Xeon 6975P-C).", "Our DFT code, r²SCAN single point (20 atoms, 80 k-points): 13 s on 16 vCPUs (AMD EPYC).", "Our DFT code, r²SCAN single point with band energies (20 atoms, 54 k-points, bands at 79 k-points): 18 s on 16 vCPUs (AMD EPYC).", "Our DFT code, r²SCAN single point with band energies, 4 runs (20 atoms, 54 k-points): from 18 s (bands at 4 k-points) to 44 s (bands at 35 k-points) on 4 vCPUs, summing to 2.1 min.", "Our DFT code, HSE06 single point with band energies (20 atoms, 32 k-points, bands at 3 k-points): 3.2 min on 32 vCPUs (AMD EPYC).", "Our DFT code, r²SCAN DFPT Γ-point phonons, permittivity and Born charges with their ground state (20 atoms, 80 k-points, 400-point k-mesh for the density and further k-points of its own for the field's response): 4.5 min on 16 vCPUs (AMD EPYC).", "pydefect, finite-size charge corrections, 20 runs: 2 to 5 s each on 4 vCPUs, summing to 66 s.", "Its runs, timed or not, include those on the perfect crystal, and the semilocal search for the defect's structures."]}}